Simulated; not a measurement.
{"formula": "Fe14ZnGe", "space_group": "Cmmm", "property": "plasma frequency and Fermi velocity", "method": {"name": "r²SCAN", "program": "The DFT code and BoltzTraP2 26.3.1", "known_error": "In our tests on 28 metals, its plasma frequencies missed the measured ones by 13% in the median and were mostly too high, most of all in the magnets Fe and FeSn, at 1.7 and 2.6 times the measured."}, "notes": ["BoltzTraP2 interpolated the bands from 1281 irreducible k-points. The sums over the Fermi surface are at 300 K, without spin–orbit coupling. The plasma frequency is Drude's, unscreened. All electrons are taken to have one mean free path λ, which isn't calculated. Correlations that make electrons heavier are left out.", "These are the figures of the magnetic order that is given, and can change much with that order.", "The remaining notes are on the crystal's structure and ground state.", "r²SCAN puts the magnetic metals Cr, Fe and Co too low in energy beside many of their compounds, so one that has been made can seem unstable, most of all where that element is among its competing phases.", "r²SCAN can give a metal moments that are too large, or that the real one lacks, and can choose the wrong order."], "values": {"plasma_frequency_eV": 4.5, "rms_fermi_velocity_1e5_m_per_s": 4.52, "resistivity_times_mean_free_path_1e-16_ohm_m2": 13.4, "lowest_plasma_frequency_eV": 4.14, "highest_plasma_frequency_eV": 4.84, "resistivity_times_mean_free_path_along_best_axis_1e-16_ohm_m2": 10.6, "resistivity_times_mean_free_path_along_worst_axis_1e-16_ohm_m2": 16.9, "spin_polarisation_of_current_percent": 62}, "structure": {"cell": {"a": 5.956, "b": 8.016, "c": 8.01}, "sites": [["Fe", "2a", 0, 0, 0], ["Fe", "2b", 0.5, 0, 0], ["Fe", "4e", 0.25, 0.25, 0], ["Fe", "4f", 0.25, 0.25, 0.5], ["Fe", "8n", 0, 0.2493, 0.2532], ["Fe", "8o", 0.2513, 0, 0.2452], ["Zn", "2c", 0.5, 0, 0.5], ["Ge", "2d", 0, 0, 0.5]], "relaxed_in": "r²SCAN", "starting_structure": "a calculated one from the Alexandria database"}, "ground_state": {"method": "r²SCAN", "program": "dft", "energy_above_hull_meV_per_atom": 23, "magnetic_order": "ferromagnetic"}, "notes_on_the_results": {"notes": ["The plasma frequency is 4.84 eV along a, 4.50 along c and 4.14 along b, with a root mean square of 4.50.", "The resistivity times λ is 10.6 × 10⁻¹⁶ Ω m² along a, 14.2 along c and 16.9 along b, with a harmonic mean of 13.4.", "The mean plasma frequency is 4.05 eV for the majority spin and 1.96 eV for the minority spin, which add in squares. In these sums the two spins have 0.15 and 0.30 states per eV and atom, with root-mean-square velocities of 6.98 and 2.42 × 10⁵ m/s. With one relaxation time, the current's spin polarisation is 62%, in favour of the majority spin."]}, "run_times": {"this_property": ["r²SCAN single point with band energies, 15 runs (16 atoms, 1,152 k-points, spin-polarised): from 60 s (bands at 160 k-points) to 1.9 min (bands at 256 k-points) on 16 vCPUs, summing to 18 min.", "BoltzTraP2, band interpolation and Boltzmann transport, 4 runs (16 atoms, 22 bands): from 14 s (78 irreducible k-points) to 26 s (1,281 irreducible k-points) on 4 vCPUs (Intel Xeon), summing to 74 s.", "Together these used 4.9 vCPU-hours."]}}